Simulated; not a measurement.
{"formula": "SrMo6Te6", "space_group": "P-6", "property": "relaxed structure and formation energy", "method": {"name": "r²SCAN+rVV10", "program": "dft", "known_error": "On compounds with a large volume per atom in our tests, it missed measured formation enthalpies by 0.06 eV per atom and volumes by 1.7% on average. Its competing phases and elements may have used any of our builds. Put on one zero, their energies agreed within 0.13 meV per atom in nine of ten, but about one magnetic run in fifty ended in another state."}, "notes": ["A learned potential took the relaxation's first steps, and DFT finished it. No distortion of lower symmetry was looked for, except any that an order of spins or orbitals brings, so the crystal may be unstable against one.", "The values with spin–orbit coupling rest on a further run, with no atom moved. All the others leave it out.", "The hull is built from a list of measured and predicted phases of these elements, in the same method. Most of those were relaxed by a learned potential and then loosely by DFT, which in a few left the potential's cell as it was.", "In our tests the cohesive energies of 22 transition metals missed by 0.4 eV per atom on average, and a compound carries its elements' errors in proportion.", "A label such as Mo1 counts that element's sites, in the structure's order.", "The formation energy is relative to fcc Sr (ferromagnetic in r²SCAN+rVV10, unlike the real metal; the moments lower that metal by about 8 meV per Sr atom), bcc Mo and trigonal Te.", "Our list of phases has no other structure of this formula, so none was compared."], "caution": "Some of these results are doubtful; see the notes after them.", "structure": {"cell": {"a": 9.264, "c": 4.586}, "sites": [["Sr", "1a", 0, 0, 0], ["Mo", "3j", 0.1929, 0.4871, 0], ["Mo", "3k", 0.1528, 0.629, 0.5], ["Te", "3j", 0.417, 0.3648, 0], ["Te", "3k", 0.0261, 0.283, 0.5]], "relaxed_in": "r²SCAN+rVV10", "before_relaxation": {"source": "a calculated one, made by putting other elements into a structure from the Materials Project or the Crystallography Open Database and relaxing it with the learned potential PET-OMat", "space_group": "P-6", "cell": {"a": 9.406, "c": 4.616}, "sites": [["Sr", "1a", 0, 0, 0], ["Mo", "3j", 0.1914, 0.4888, 0], ["Mo", "3k", 0.1552, 0.632, 0.5], ["Te", "3j", 0.4092, 0.3647, 0], ["Te", "3k", 0.0272, 0.2891, 0.5]]}}, "values": {"formation_energy_eV_per_atom": -0.53, "energy_above_hull_meV_per_atom": 0, "cohesive_energy_eV_per_atom": 4.61, "band_gap_eV": 0.0, "states_at_fermi_level_per_eV_per_atom": 0.15, "unenhanced_sommerfeld_coefficient_mJ_per_K2_per_mol_of_atoms": 0.35, "density_g_per_cm3": 6.96, "volume_Å3_per_atom": 26.22, "magnetic_order": "none", "formation_energy_with_spin_orbit_eV_per_atom": -0.521, "band_gap_with_spin_orbit_eV": 0.0, "states_at_fermi_level_with_spin_orbit_per_eV_per_atom": 0.15, "dimensions_of_bonding": 3, "is_polar": false, "nearest_neighbours_Å": {"Mo–Mo": 2.62, "Mo–Te": 2.81, "Sr–Te": 3.4}, "neighbours": {"Sr": "9 Te (6 at 3.40 and 3 at 3.65 Å) [SrTe₉ tricapped trigonal prism]", "Mo1": "6 Mo (2 at 2.62, 2 at 2.74 and 2 at 2.76 Å) and 4 Te (2 at 2.82 and 2 at 2.88 Å)", "Mo2": "6 Mo (2 at 2.65, 2 at 2.74 and 2 at 2.76 Å) and 4 Te (1 at 2.81, 1 at 2.84 and 2 at 2.87 Å)", "Te1": "4 Mo (2 at 2.82 and 2 at 2.87 Å) and 1 Sr at 3.65 Å", "Te2": "4 Mo (1 at 2.81, 1 at 2.84 and 2 at 2.88 Å) and 2 Sr at 3.40 Å"}, "shortest_distances_of_other_pairs_Å": {"Sr–Mo": 3.94}, "lowest_mixture_of_other_formulas": [{"formula": "Mo3Te4", "space_group": "R-3", "share_of_atoms": 0.673, "formation_energy_eV_per_atom": -0.291, "structure_is_from": "the Materials Project"}, {"formula": "Mo", "share_of_atoms": 0.173}, {"formula": "SrTe", "space_group": "Fm-3m", "share_of_atoms": 0.154, "formation_energy_eV_per_atom": -2.04, "structure_is_from": "the Materials Project"}], "energy_above_that_mixture_meV_per_atom": -20}, "notes_on_the_results": {"notes": ["The states at the Fermi level are averaged over about 0.1 eV. Its bands overlap so little that this average may be what gives it most of them, so they and the Sommerfeld coefficient are only rough.", "Through its 9 Te, Sr shares faces with 2 Sr and 3 Mo, edges with 6 Mo, and corners with 15 Mo. Through its 4 Te, Mo1 shares a face with 1 Sr, edges with 4 Mo, and corners with 3 Sr and 4 Mo (Mo–Te–Mo 55 to 105°). Through its 4 Te, Mo2 shares edges with 2 Sr and 4 Mo, and corners with 2 Sr and 4 Mo (Mo–Te–Mo 56 to 106°).", "The relaxed crystal is itself among the listed phases, one built by analogy with a form of BaMo₆Te₆.", "No lower state came from starting with parallel spins.", "It has no gap, as the valence and conduction bands overlap, by at least 0.12 eV.", "With spin–orbit coupling it has no gap, as the valence and conduction bands overlap by at least 0.12 eV. Without it there is none, as they overlap by at least 0.12 eV. The two overlaps come from different k-points, so a change in them needn't all be the coupling's.", "Its bands, in r²SCAN+rVV10, touch or overlap only slightly, and that functional can close a real gap."]}, "run_times": {"relaxation_and_ground_state": ["The learned potential PET-MAD, first guess at the structure, which DFT may not use (13 atoms): 11 s on 4 vCPUs (Intel Xeon).", "r²SCAN+rVV10 single point, 6 runs (13 atoms): from 14 s (128 k-points, light settings) to 67 s (128 k-points, spin-polarised, light settings) on 4 vCPUs, summing to 3.8 min.", "r²SCAN+rVV10 relaxation (13 atoms, 63 k-points, 5 steps): 19 s on 4 vCPUs (AMD EPYC).", "r²SCAN+rVV10 single point with band energies, 2 runs (13 atoms, 112 k-points): 22 s (bands at 29 k-points) and 45 s (bands at 58 k-points) on 4 vCPUs.", "r²SCAN+rVV10 single point with band energies (13 atoms, 112 k-points, bands at 284 k-points): 24 s on 16 vCPUs (AMD EPYC).", "r²SCAN+rVV10 single point with density of states (13 atoms, 112 k-points, 896-point k-mesh for the density of states): 17 s on 16 vCPUs (Intel Xeon).", "r²SCAN+rVV10+SOC single point with density of states (13 atoms, 112 k-points, 896-point k-mesh for the density of states): 5 s on one H100 GPU.", "r²SCAN+rVV10+SOC single point with band energies (13 atoms, 112 k-points, bands at 10 k-points): 24 s on 16 vCPUs (AMD EPYC).", "Together these used 39 vCPU-minutes and 5 s of an H100."]}}